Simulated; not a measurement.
{"material": "amorphous Si₆₇H₃₃ at 2.074 g/cm³", "nominal_atomic_percent": {"H": 33.0, "Si": 67.0}, "how_its_cells_were_made": "Learned potentials (NEPs) cooled 6 melts of about 129 atoms (starting temperature 1900 to 2200 K) at 4.5 to 290 K/ps, at the stated density. Of several coolings of each, the amorphous one of lowest energy was annealed by the learned potential PET-MAD. The amorphous ones were 6 from NEP89. VASP, in r²SCAN+rVV10 without spin, then relaxed each glass's atoms at 0 K. Springs hindered gas molecules from forming while it was hot. The density is an input. So fast a quench leaves far more dangling bonds than a real film has, and the composition may really crystallise or unmix.", "cell": "Number 3 of 6. One cell's values scatter about the glass's.", "atoms_in_the_cell": {"H": 42, "Si": 86}, "structure": {"method": "A learned potential's quench, last relaxed in r²SCAN+rVV10 by our DFT code.", "cubic_cell_side_angstrom": 12.531, "positions_angstrom": {"H": [[6.72, 1.01, 7.18], [9.54, 10.58, 11.51], [6.65, 10.9, 2.96], [5.3, 1.1, 0.99], [11.11, 0.04, 5.92], [7.59, 0.3, 1.43], [12.05, 0.16, 3.12], [8.18, 8.93, 3.29], [8.67, 7.42, 0.86], [5.09, 11.03, 1.85], [10.17, 12.3, 2.39], [11.4, 11.35, 0.97], [2.99, 0.19, 3.7], [9.52, 1.56, 4.1], [8.95, 1.76, 6.71], [10.02, 9.94, 2.66], [0.96, 0.46, 7.03], [6.64, 2.1, 5.68], [9.74, 1.42, 1.34], [11.76, 5.03, 7.69], [4.6, 10.75, 3.94], [4.48, 10.62, 7.19], [2.65, 11.67, 6.39], [3.93, 0.91, 7.32], [5.85, 4.27, 7.72], [10.39, 9.12, 11.85], [11.13, 1.49, 8.02], [9.94, 0.2, 8.02], [7.27, 0.5, 3.95], [0.86, 11.02, 3.52], [7.8, 9.74, 0.78], [2.94, 10.13, 2.42], [8.0, 1.43, 9.18], [0.87, 9.92, 2.01], [8.95, 9.04, 9.85], [11.73, 10.41, 9.01], [10.15, 7.73, 1.99], [4.09, 3.26, 6.75], [1.9, 2.6, 7.27], [4.24, 11.69, 11.22], [5.12, 1.21, 3.32], [1.57, 0.74, 5.36]], "Si": [[5.04, 8.33, 0.59], [4.37, 9.76, 8.42], [7.82, 8.38, 10.55], [3.66, 1.35, 3.04], [12.27, 5.16, 6.27], [6.8, 9.64, 12.2], [7.04, 3.14, 2.69], [5.38, 11.67, 9.36], [6.92, 12.16, 7.69], [9.63, 3.08, 6.79], [3.58, 0.61, 8.75], [3.16, 11.65, 12.24], [3.73, 4.82, 0.81], [3.82, 2.73, 9.65], [0.92, 8.51, 1.57], [6.67, 11.81, 11.34], [2.15, 3.69, 8.28], [10.67, 5.89, 11.81], [11.57, 7.47, 2.32], [12.32, 1.61, 2.91], [7.73, 2.81, 12.07], [9.08, 6.11, 4.3], [4.02, 6.59, 11.83], [8.97, 11.75, 10.78], [11.51, 7.4, 9.13], [11.63, 3.07, 5.65], [6.28, 8.77, 5.72], [9.56, 10.02, 6.89], [3.0, 1.16, 0.81], [7.58, 11.57, 3.9], [10.93, 6.89, 5.53], [10.53, 4.34, 1.02], [11.38, 8.12, 11.38], [1.17, 10.88, 11.36], [7.47, 10.66, 6.03], [8.52, 6.74, 12.06], [6.55, 3.4, 4.96], [8.17, 4.75, 5.92], [10.42, 2.7, 3.71], [0.47, 10.27, 4.74], [5.24, 7.76, 7.51], [9.32, 4.19, 8.81], [0.57, 5.42, 12.16], [6.67, 0.96, 0.46], [1.22, 0.3, 8.47], [4.43, 4.09, 5.56], [5.66, 5.54, 10.56], [1.04, 3.2, 11.82], [1.28, 7.23, 8.65], [5.83, 4.93, 1.83], [4.28, 9.62, 4.85], [0.3, 3.54, 9.67], [5.7, 7.12, 2.53], [5.77, 3.74, 9.11], [9.05, 11.65, 8.48], [10.67, 0.78, 11.11], [1.02, 2.02, 4.84], [1.89, 5.67, 7.05], [11.92, 1.51, 9.27], [12.12, 12.14, 12.47], [3.94, 7.53, 4.02], [9.9, 2.3, 0.14], [3.35, 2.99, 11.93], [9.95, 7.77, 7.44], [1.88, 7.13, 3.22], [11.19, 5.14, 9.68], [3.94, 10.24, 1.34], [3.93, 6.32, 6.07], [1.95, 6.85, 10.85], [7.76, 2.78, 9.78], [0.69, 1.47, 0.81], [8.32, 6.08, 7.86], [6.65, 7.01, 9.13], [0.65, 10.77, 9.14], [12.52, 8.02, 4.34], [7.46, 7.78, 3.92], [2.06, 4.88, 2.52], [9.05, 4.36, 2.77], [12.43, 5.32, 1.83], [9.79, 11.24, 3.35], [7.02, 5.0, 12.36], [10.97, 11.17, 5.4], [2.37, 10.24, 6.05], [2.11, 9.32, 8.17], [1.02, 8.66, 11.87], [2.79, 3.31, 4.08]]}}, "density": {"method": "It's an input.", "g_per_cm3": 2.07}, "pressure": {"method": "The static pressure at that density, in r²SCAN+rVV10 by our DFT code.", "known_error": "It was within 1.5 GPa of VASP's in 19 films. It depends on the quench, and isn't a prediction of a deposited film's stress.", "gpa": 4.6}, "thermal_conductivity": {"method": "Calculated by the harmonic theory of Allen and Feldman, in r²SCAN+rVV10 without spin, by our plane-wave PAW DFT code. That relaxed the cell's atoms again at its volume, to 0.003 eV/Å, and found its force constants by perturbation theory, at 500 eV and the k-point (¼, ¼, ¼). They were interpolated to 4×4×4 wavevectors, with the long-ranged forces of the Born charges. A mode's diffusivity sums its couplings to the others by the heat flux, and we gave that sum's delta function a Gaussian's standard deviation of 1.2 meV, which is four spacings of the lower half of the modes. The modes have Bose–Einstein statistics, and the structure is frozen at every temperature. Anharmonicity, the long free paths of sound waves, any electrons' heat and a film's interfaces are left out.", "known_error": "It failed its check, and can read far too low. For 17 films of silicon nitride, silicon and carbon at room temperature, it gave a median 0.7 of the measured value, and 0.4 to 1.0 for eight in ten. It told them apart no better than one constant does. Hydrogenated silicon came out at a third of the measured value, and a bulk diamond-like carbon at under a tenth. Three carbon films read 0.8 to 1.5 at room temperature, and 0.4 to 0.9 at 100 K.", "at_300_k_w_per_m_k": 0.549, "along_x_y_and_z_at_300_k_w_per_m_k": [0.653, 0.467, 0.529], "by_temperature_w_per_m_k": {"100 K": 0.335, "150 K": 0.427, "200 K": 0.486, "250 K": 0.524, "300 K": 0.549, "400 K": 0.58, "500 K": 0.596, "600 K": 0.605}}, "dielectric_response": {"method": "Perturbation theory in r²SCAN+rVV10 by our DFT code, on a shifted 2×2×2 mesh, with the ions' part from the harmonic modes at Γ. One soft mode can dominate that part in a cell.", "known_error": "These weren't checked against measurements, and defect levels in a quenched cell's gap can inflate them. In 16 cells the electronic constant was a median 7% above that of a method in VASP, and the static one 11%.", "electronic_dielectric_constant": 10.6, "static_dielectric_constant": 12.2, "mean_born_charges_e": {"H": -0.58, "Si": 0.28}}, "run_times": ["r²SCAN+rVV10 relaxation, perturbation theory with a field and Allen–Feldman sums in our DFT code (128 atoms): 1,745 s on 16 vCPUs (AMD EPYC)."]}